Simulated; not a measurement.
{"formula": "Rb4PaO5", "space_group": "I4", "property": "Bader charges", "method": {"name": "r²SCAN, with Bader's analysis of the density", "program": "our DFT code", "known_error": "In our tests on over 100 crystals, our DFT code's and VASP's mean charges of an element differed by 0.01 e in the median, and by about 0.3 e at most, in perchlorates, where our DFT code's match a calculation with all the electrons."}, "notes": ["A Bader charge is not an oxidation state: in a salt it's usually smaller, and in an alloy it also counts how the atoms share the space.", "Our own script averages the atoms' charges, and gives any maximum of the density on a bond between two like atoms of a non-metal or metalloid to those atoms.", "Electrons between the atoms, as in an electride, count as an atom's unless the density has a maximum there.", "The values leave out spin–orbit coupling.", "The remaining notes are on the crystal's structure and ground state.", "Few compounds of Pa have been made, so a missing competing phase is likelier than usual.", "The ground state's two gaps alone don't show whether spin–orbit coupling has inverted the bands.", "Without a U, r²SCAN can turn an insulating oxide or halide with moments into a metal.", "r²SCAN can give a metal moments that are too large, or that the real one lacks, and can choose the wrong order."], "caution": "The crystal's structure or ground state is in some doubt; see the notes after the results.", "structure": {"cell": {"a": 8.722, "c": 5.597}, "sites": [["Rb", "8c", 0.0956, 0.3027, 0], ["Pa", "2a", 0, 0, 0.4734], ["O", "2a", 0, 0, 0.0916], ["O", "8c", 0.0764, 0.2259, 0.5045]], "relaxed_in": "r²SCAN", "starting_structure": "a calculated one from the Alexandria database"}, "values": {"mean_charges_e": {"Rb": 0.83, "Pa": 2.82, "O": -1.23}, "mean_basin_volumes_Å3": {"Rb": 26.3, "Pa": 17.7, "O": 18.0}}, "ground_state": {"method": "r²SCAN", "program": "our DFT code", "energy_above_hull_meV_per_atom": 84, "magnetic_order": "ferromagnetic", "kind_of_order_is_decided_in_this_method": false}, "notes_on_the_results": {"notes": ["The remaining notes are on the crystal's structure and ground state.", "The magnetic order is undecided, since the lowest states are too close to rank with confidence."]}, "run_times": {"this_property": ["Our DFT code, r²SCAN single point with Bader charges (10 atoms, 384 k-points, spin-polarised): 43 s on 16 vCPUs (Intel Xeon)."]}}